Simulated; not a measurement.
{"what": "Modifying a surface, as before an etch: O replaced by S, on a rearranged form of bare anatase TiO₂(001)", "coverage": "1 exchange in the cell, which is 0.8 per nm², or 1/9 for each (1×1) cell of the unreconstructed face", "series": "The coverage changes, through 1, 2, 4, 7, 9 and 14 in the cell.", "method": "Plane-wave PAW DFT in our DFT code, with a smooth cutoff centred on 570 eV, a Γ-centred 2×2 mesh, a dipole correction, and Gaussian smearing of 0.02 eV, extrapolated to zero. Slabs and gases were relaxed in r²SCAN+rVV10. RPBE, rev-vdW-DF2 and HSE06 are single points on the r²SCAN+rVV10 structures and lattice, and of those only rev-vdW-DF2 has dispersion. The cell keeps the untreated lattice, so a modified layer can be strained. Energies have no zero-point, thermal or spin–orbit terms, and none is a barrier. Each slab's energy had a search for lower electronic states, spin-polarised ones included (a lighter one in HSE06). Each gas is the lowest of a few shapes, in each functional's own lowest spin, which needn't be the measured ground state.", "starting_surface": "Ti₃₆O₇₂, over 128.3 Å². The slab was cut from the bulk crystal, with 4 trilayers, of which the lowest 2 are held. Its back is bare and relaxed. This slab is the plain cut, which leaves out any reconstruction of the real clean face. An adsorbate can open its strained Ti–O–Ti bridges. All that, and any count in its name, describes the surface as it was first made. A further search with nothing added, on learned potentials and then in DFT, found a rearranged form, which is the start here. Its energy against the first, in eV a cell, is -0.79 in r²SCAN+rVV10, -2.06 in RPBE and -0.95 in rev-vdW-DF2. Back bonds broken: 8 Ti–O. New ones: 3 Ti–O. Atoms other than H, N, O, S and halogens that lie over 1.2 Å from the first places that they best match: 2 Ti (up to 2.6 Å). Its top, from which heights count, lies 1.7 Å above the first form's. A real surface needn't have this form.", "search": "Basin hopping with short anneals, on the learned potentials PET-MAD-XS and PET-MAD-S (1.6), which have no spin, tried 6,110 structures, with the added atoms on the surface, in its bonds and beneath it. The lowest from a search that began on the surface as it was first made was a start and a candidate too. The surface's own atoms could move, but none was added or lost beyond the exchange, which fixes only the net composition. A structure didn't count if a molecule had come off, if two like added atoms had bonded, if one lay among the held atoms, or if it stood over 6 Å above the starting top. DFT calculated 3 of them and relaxed 2, with PET-MAD-S choosing the optimiser's steps. The lowest in this cell needn't be the real surface's form, nor one that it can reach.", "known_errors": "This surface's values haven't been checked against measurements. On elemental metals, r²SCAN+rVV10 overbound 14 measured adatoms by a mean 12% of their bonds (0.41 eV), and RPBE erred by 5%. Against nine measured enthalpies of reactions among main-group gases, the bare electronic energies were off by a mean 2% (0.16 eV) in r²SCAN+rVV10, 8% in RPBE, 5% in rev-vdW-DF2 and 2% in HSE06. Against four of tungsten's fluorides, which also lack spin–orbit coupling, r²SCAN+rVV10 overbound by a mean 7% (0.9 eV). Removal energies haven't been checked against measurements, and aren't etch rates. They can jump by several eV between coverages, with how well the hole heals. Of about 1,600 whose remaining atoms another calculation also reached, a fifth were over 10% lower with the rest in its lowest known form. RPBE's removal energies can be far below the others'. In one test each on Si, TiN and HfO₂, relaxing the slabs in RPBE at its own volume raised them by 1, 5 and 19% (up to 0.65 eV), which closed under a fifth of that difference. A second search, twice as hard and from another seed, ended over 0.05 eV a cell above or below the first in 3 of 78 plain overlayers, and in 33 of 76 rebuilt layers. Those 33 differed by a median 3% of the mean reaction energy (0.04 eV), and four by over 10%. On the same structures and one k-point, VASP differed from our DFT code by a mean 0.7% in both 173 reaction energies (0.01 eV) and 100 removal energies (0.03 eV).", "lowest_structure_in_r²SCAN+rVV10": "The added atoms lie on the surface, and break none of its back bonds.", "reaction_energies_eV (negative is downhill)": [{"reaction": "O(surface) + H₂S(g) → S(surface) + H₂O(g)", "mean_from_the_starting_surface": {"r²SCAN+rVV10": -0.88, "RPBE": -0.61, "rev-vdW-DF2": -0.75, "HSE06": -0.87}, "methods_on_its_sign": "they agree"}, {"reaction": "O(surface) + 1/2 S₂(g) → S(surface) + 1/2 O₂(g)", "mean_from_the_starting_surface": {"r²SCAN+rVV10": 0.78, "RPBE": 0.98, "rev-vdW-DF2": 0.9, "HSE06": 0.8}, "methods_on_its_sign": "they agree"}], "the_modified_layer": {"about": "All in r²SCAN+rVV10, as means over each group. For the surface's own atoms, two numbers are the values before and after the modification. Bonds are judged by distance. A back bond joins two of the starting surface's atoms, other than H and terminal groups, and counts as broken once it's 25% longer or another atom has gone into it. ICOHP (more negative for a stronger covalent bond, and not a bond energy) and the bond order ICOBI come from our DFT code's own, still provisional projection, and compare only between bonds of the same elements. Bader's charges are left out where their basins are in doubt. Löwdin's depend on the projection, and show only trends.", "added_atoms": [{"atoms": "1 S, bonded to 2 Ti", "height_over_those_Å": 1.13, "Bader_charge_e": -1.03, "Löwdin_charge_e": -0.64, "S–Ti": {"length_Å": 2.405, "range_Å": [2.38, 2.43], "ICOHP_eV": -3.85, "ICOBI": 0.92}}], "lowest_and_highest_added_atom_over_the_starting_top_Å": [-0.86, -0.86], "mean_distance_to_the_nearest_like_added_atom_Å": {"S": 11.33}, "the_surface's_atoms": [{"atoms": "2 Ti, bonded to 1 S of the added atoms", "rise_Å": 0.02, "Bader_charge_e": [2.27, 2.21], "change_of_Löwdin_charge_e": -0.1, "back_bonds_an_atom": {"before": 4.5, "kept": 3.5, "lost_in_the_exchange": 1.0}, "kept_back_bonds": {"to": "O", "length_Å": [1.907, 1.876], "ICOHP_eV": [-5.0, -5.23], "ICOBI": [0.812, 0.841]}}], "broken_back_bonds_in_the_cell": 0}, "levels_eV": {"about": "The edges are the highest filled and lowest empty levels on the mesh, from the vacuum over the top face. The whole slab's are often states of its untreated back, so the upper half's take only levels with a third or more of their weight above about the starting slab's middle, and can jump by 1 eV or more as a level crosses that share. They are a thin slab's, which may be surface states, and aren't the bulk's ionisation energy or electron affinity.", "edges": {"r²SCAN+rVV10": {"before": {"whole_slab": [-7.1, -4.71], "upper_half": [-7.31, -4.43]}, "after": {"whole_slab": [-6.35, -5.07], "upper_half": [-6.35, -4.79]}}, "HSE06": {"before": {"whole_slab": [-7.83, -4.29], "upper_half": [-8.03, -4.0]}, "after": {"whole_slab": [-6.73, -4.68], "upper_half": [-6.73, -4.68]}}}, "rise_of_the_vacuum_level_over_the_held_atoms'_potential": {"r²SCAN+rVV10": 0.36, "RPBE": 0.35, "rev-vdW-DF2": 0.32, "HSE06": 0.38}}, "other_structures": {"others_that_r²SCAN+rVV10_relaxed_to_within_0.01_to_0.2_eV_a_cell": 1}, "structure": {"about": "Relaxed in r²SCAN+rVV10, in Cartesian Å, and without its 80 deepest atoms.", "cell": [[11.325, 0.0, 0.0], [0.0, 11.325, 0.0], [0.0, 0.0, 28.0]], "added": ["S 3.77 7.58 10.98"], "others": ["O 9.43 5.64 11.85", "Ti 9.43 4.23 10.68", "Ti 9.43 7.03 10.66", "O 10.92 3.18 10.65", "O 7.95 3.18 10.65", "O 10.91 8.09 10.62", "O 7.95 8.09 10.62", "O 3.77 3.51 10.46", "O 7.51 11.31 10.31", "O 0.03 11.31 10.31", "O 3.77 0.03 10.25", "Ti 3.76 5.36 10.01", "Ti 3.77 9.59 9.71", "Ti 3.77 1.84 9.67", "Ti 11.32 1.68 9.64", "Ti 7.55 1.68 9.64", "Ti 11.32 9.60 9.63", "Ti 7.55 9.60 9.63", "O 9.44 5.62 9.39", "O 5.68 9.45 9.27", "O 5.68 1.87 9.27", "O 1.86 9.45 9.27", "O 1.86 1.87 9.27", "O 9.43 1.59 9.15", "O 9.43 9.72 9.15", "O 2.39 5.52 8.92", "O 5.13 5.52 8.90"]}, "run_times": ["r²SCAN+rVV10 relaxation of the starting surface in our DFT code, with other functionals' single points, 2 runs (108 atoms): 575 to 1,186 s each on 16 vCPUs (AMD EPYC, AMD EPYC 9755).", "r²SCAN+rVV10 relaxations of a gas in our DFT code, with other functionals' single points, 4 runs (2 to 3 atoms): 143 to 800 s each on 8 vCPUs (AMD EPYC).", "relaxations with the treatment undone, on the learned potential PET-MAD-S (1.6): 280 s on 16 vCPUs (AMD EPYC 9755).", "HSE06 single points in our DFT code, from r²SCAN+rVV10's states, 2 runs (108 atoms): 47 to 50 s each on one H100.", "basin hopping on the learned potentials PET-MAD-XS and PET-MAD-S (1.6), 2 runs (108 atoms): 892 to 1,224 s each on 16 vCPUs (AMD EPYC).", "r²SCAN+rVV10 relaxations of a coverage's candidates in our DFT code, with other functionals' single points (108 atoms): 1,584 s on 16 vCPUs (AMD EPYC 9755)."]}